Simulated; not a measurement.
{"formula": "Sc3NiGa3Sn2", "space_group": "P-62m", "property": "optical response and colour of a metal", "method": {"name": "r²SCAN", "program": "dft", "known_error": "In our tests on 21 metals, its reflectance near 633 nm missed the measured one by 4 percentage points in the median, but by 19 to 28 in copper, TiN and AuAl₂, and in an earlier test by 38 in VN."}, "notes": ["The spectrum is that of independent particles, without local fields or spin–orbit coupling. The free electrons' damping isn't calculated, but taken as 0.1 eV. The transitions between bands are smeared by 0.1 eV, and their lifetimes, which would smooth peaks and dips, are left out.", "A reflectance is a flat surface's at normal incidence, and the colour is that of its mirror reflection in daylight. They and ε are means over polarisations. The film is free-standing and has that mean ε, and the sunlight is AM1.5G. The sphere is far smaller than the wavelength, and a value for a range is a mean over photon energy. The dip is the lowest clear local minimum from 390 to 750 nm, and its place is only rough.", "The lowest plasmon is taken as the first energy at which ε₁ rises through zero with an ε₂ under 2, or under 5 if that zero is sharp. The strongest peak of energy loss can lie far higher. Over 8 eV ε₁ often grazes zero, so the plasmon can be many eV wide, and another zero could have counted. Its energy hasn't been tested against measurement."], "values": {"unscreened_plasma_energy_of_free_electrons_eV": 3.58, "least_unscreened_plasma_energy_over_polarisations_eV": 3.01, "polarisation_of_plasmon_and_onset": "across c", "lowest_plasmon_eV": 14.54, "interband_onset_eV": null, "reflectance_percent": {"450 nm": 52, "550 nm": 50, "633 nm": 51, "650 nm": 52}, "permittivity_at_633_nm": {"ε1": 3.9, "ε2": 21}, "dip_in_reflectance": {"wavelength_nm": 480, "reflectance_percent": 47}, "interband_ε2": {"0.5 eV": 16, "0.75 eV": 14, "1 eV": 21, "1.25 eV": 29, "1.5 eV": 29, "2 eV": 20, "3 eV": 24, "5 eV": 8.9}, "colour_CIELAB": {"L*": 76, "a*": 2, "b*": -2, "C*": 3}, "sunlight_absorbed_by_an_opaque_piece_percent": 46, "daylight_through_a_10_nm_film_percent": 23, "width_of_hyperbolic_range_eV": 0.0, "absorption_of_a_small_sphere_in_water_um2_per_um3": {"400 to 700 nm": 10, "700 to 1350 nm": 4.2}, "mean_interband_ε2_from_800_to_2500_nm": 22}, "structure": {"cell": {"a": 7.015, "c": 4.033}, "sites": [["Sc", "3f", 0.3718, 0, 0], ["Ni", "1a", 0, 0, 0], ["Ga", "3g", 0.7772, 0, 0.5], ["Sn", "2d", "1/3", "2/3", 0.5]], "relaxed_in": "r²SCAN", "starting_structure": "a calculated one from the Alexandria database"}, "ground_state": {"method": "r²SCAN", "program": "dft", "energy_above_hull_meV_per_atom": 79, "magnetic_order": "none"}, "notes_on_the_results": {"notes": ["The free electrons' plasma energy is 3.58 eV (3.8 across c and 3.0 along c). The plasmon is given for light polarised across c, where the crystal conducts best. That polarisation's ε₁ first rises through zero at 0.77 eV, but with an ε₂ of 19 that is too damped to count as a plasmon. The lowest zero that is sharp, or has little loss, is the plasmon at 14.54 eV.", "Up to 8 eV, the mean ε₂ of the transitions between bands has local peaks of 31 at 1.4 eV and 25 at 3.0 eV. For light polarised across c, the ε₂ of the transitions between bands is already over 1 at 0.3 eV, the lowest energy that is looked at, so no onset is given. A clear window, in which it stays under 1 just above the plasmon, is looked for only where the plasmon lies under 5 eV.", "At 633 nm, by axis, ε is 3.8 + 25i across c and 4.0 + 12i along c. Depending on the polarisation, it reflects 55% across c and 41% along c, a contrast of 14 points.", "The absorption of a small sphere of it in water has no strong, clear peak between 0.5 and 5 eV, but rises to 57 μm² per μm³ by 5 eV. The sphere's plasmon needs ε₁ near −3.5 and a small ε₂.", "From 3.06 eV to 3.26 eV, ε₁ is negative for one polarisation and positive for another, and that is the widest of several such stretches. But to count as hyperbolic it has to be larger in size than ε₂ in both, and no such range is 0.05 eV wide. Within that stretch it comes nearest at 3.16 eV, where ε is −3.8 + 26i across c and 1.2 + 17i along c."]}, "run_times": {"this_property": ["r²SCAN single point with independent-particle optics (9 atoms, 396 k-points, 132 bands, k·p interpolation between the k-points): 2.0 min on 4 vCPUs (Intel Xeon)."]}}